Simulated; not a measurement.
{"formula": "LiFeP3O9", "space_group": "P2_12_12_1", "property": "effective masses", "method": {"name": "r²SCAN+U without spin–orbit coupling or phonons, as the bare bands' conductivity masses, averaged over each edge's carriers at 300 K", "program": "The DFT code and BoltzTraP2 26.3.1"}, "notes": ["A carrier's mass is the harmonic mean over directions.", "The distance to the next band is the least at one k-point, among the states within 0.1 eV of the edge.", "A density-of-states mass is that of one band with both spins which would hold as many carriers.", "The moments are held in their order, which a real crystal may have lost at 300 K. Another order, even of nearly the same energy, can halve or double a heavy mass.", "Values are capped at 50 mₑ. A heavier mass is only rough, and the interpolation's noise can make it far too light.", "These masses can depend strongly on the U, and with the same U two codes differed by a quarter in one of our tests. Real carriers in such a crystal may hop as small polarons, which are left out.", "The remaining notes are on the crystal's structure and ground state.", "In our tests on oxides, the gap in r²SCAN with a U missed measured ones by 0.5 eV on average, and was about as often too wide as too narrow.", "r²SCAN+U can choose the wrong magnetic order, or give one to a crystal that really has none."], "caution": "Some of these results are doubtful; see the notes after them.", "values": {"electron_mass_mₑ": "over 50", "electron_masses_by_direction_mₑ": {"along b": 28, "along c": "over 50", "along a": "over 50"}, "electron_density_of_states_mass_mₑ": 15, "effective_density_of_conduction_states_at_300_K_per_cm3": 1.5e+21, "conduction_bottom_at": "Γ", "distance_to_the_next_conduction_band_of_its_spin_eV": 0.0, "distance_to_the_conduction_bottom_of_the_other_spin_eV": 0.38, "hole_mass_mₑ": "over 50", "hole_masses_by_direction_mₑ": {"along b": 35, "along c": "over 50", "along a": "over 50"}, "hole_density_of_states_mass_mₑ": 13, "effective_density_of_valence_states_at_300_K_per_cm3": 1.2e+21, "valence_top_at": "Γ", "distance_to_the_next_valence_band_of_its_spin_eV": 0.0, "distance_to_the_valence_top_of_the_other_spin_eV": 1.65}, "structure": {"cell": {"a": 8.352, "b": 8.65, "c": 8.751}, "sites": [["Li", "4a", 0.1542, 0.1239, 0.1151], ["Fe", "4a", 0.1266, 0.8562, 0.3404], ["P", "4a", 0.0308, 0.3214, 0.8165], ["P", "4a", 0.1856, 0.4773, 0.3126], ["P", "4a", 0.2009, 0.8086, 0.9373], ["O", "4a", 0.0378, 0.7725, 0.8459], ["O", "4a", 0.088, 0.6086, 0.3706], ["O", "4a", 0.102, 0.8749, 0.5835], ["O", "4a", 0.1194, 0.3836, 0.1829], ["O", "4a", 0.1352, 0.1946, 0.8769], ["O", "4a", 0.1409, 0.4638, 0.7641], ["O", "4a", 0.1589, 0.8641, 0.0927], ["O", "4a", 0.1912, 0.0952, 0.3403], ["O", "4a", 0.2276, 0.3631, 0.4513]], "relaxed_in": "r²SCAN+U (U = 2.5 eV on Fe)", "starting_structure": "a calculated one from the Materials Project"}, "ground_state": {"method": "r²SCAN+U", "program": "dft", "energy_above_hull_meV_per_atom": 0, "magnetic_order": "ferromagnetic", "kind_of_order_is_decided_in_this_method": false}, "notes_on_the_results": {"notes": ["Electrons, whose edge lies at Γ: 28.5 mₑ along b, 120 along c and 170 along a, with a harmonic mean of 61. Their density-of-states mass, that of one band with both spins which would hold as many carriers as all their valleys do, is 15.0 mₑ. At the edge's own wavevector, the next band of its spin lies 0.04 eV higher. Among the states within 0.1 eV of the edge, that vertical distance falls to zero. The other spin's edge lies about 0.38 eV higher.", "Holes, whose edge lies at Γ: 34.6 mₑ along b, 60 along c and 200 along a, with a harmonic mean of 59. Their density-of-states mass, that of one band with both spins which would hold as many carriers as all their valleys do, is 13.3 mₑ. At the edge's own wavevector, the next band of its spin lies 0.04 eV lower. Among the states within 0.1 eV of the edge, that vertical distance falls to zero. The other spin's edge lies about 1.65 eV lower.", "The remaining notes are on the crystal's structure and ground state.", "The magnetic order is undecided, since the lowest states are too close to rank with confidence.", "The gap depends on the order: in r²SCAN+U and on the same k-points, another state, with opposed spins and no net moment, has a gap that is 0.07 eV wider."], "on_the_method": {"known_error": "We have no test on magnets or on bands as narrow as its electrons' and holes', whose masses depend strongly on the functional and the U, and whose real carriers often hop as small polarons."}}, "run_times": {"this_property": ["r²SCAN+U single point with band energies, 6 runs (56 atoms, 54 k-points, spin-polarised): from 75 s (bands at 26 k-points) to 5.7 min (bands at 160 k-points) on 16 vCPUs (AMD EPYC), summing to 26 min.", "BoltzTraP2, band interpolation and Boltzmann transport (56 atoms, 15 bands, 64 irreducible k-points): 5 s on 4 vCPUs (AMD EPYC).", "Together these used 6.8 vCPU-hours."]}}